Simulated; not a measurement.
{"formula": "Mn2O3F", "space_group": "Imma", "property": "magnetic ground state among collinear orders", "method": {"name": "r²SCAN+U (U = 1.7 eV on Mn)", "program": "dft", "known_error": "On oxides and halides with a U in our tests, it told rightly whether a magnet has a net moment or is an antiferromagnet in 158 of 184, missed measured ordered moments by 0.3 μB on average, and gave an order to 10 of 11 that really have none. Its competing phases and elements may have used any of our builds. Put on one zero, their energies agreed within 0.13 meV per atom in nine of ten, but about one magnetic run in fifty ended in another state."}, "notes": ["The moments are spins alone, and a site's is that within a sphere whose radius is about 0.4 of its atom's shortest bond.", "A label such as Mn1 counts that element's sites, in the structure's order.", "In our tests on oxides, the gap in r²SCAN with a U missed measured ones by 0.5 eV on average, and was about as often too wide as too narrow."], "caution": "Some of these results are doubtful; see the notes after them.", "structure": {"cell": {"a": 5.922, "b": 6.241, "c": 6.485}, "sites": [["Mn", "4c", 0.25, 0.25, 0.25], ["Mn", "4e", 0, 0.25, 0.7243], ["O", "4e", 0, 0.25, 0.4367], ["O", "8g", 0.25, 0.558, 0.25], ["F", "4e", 0, 0.25, 0.0233]], "relaxed_in": "r²SCAN+U (U = 1.7 eV on Mn)", "starting_structure": "a calculated one from the Materials Project"}, "values": {"magnetic_order": "ferromagnetic", "kind_of_order_is_decided_in_this_method": true, "net_moment_μB_per_formula_unit": 7.0, "magnetisation_T": 1.36, "site_moments_μB": {"Mn1": 3.35, "Mn2": 2.74, "O1": -0.05, "O2": -0.03, "F": 0.05}, "list_of_orders": [{"order": "parallel spins", "energy_meV_per_magnetic_atom": 0}, {"order": "spins opposed in none of the Mn1–Mn1 pairs at 2.96 Å, none of the Mn2–Mn2 pairs at 2.98 Å, half of the Mn1–Mn2 pairs at 3.46 Å and none at 3.72 Å", "energy_meV_per_magnetic_atom": 4.6}, {"order": "spins opposed in none of the Mn1–Mn1 pairs at 2.96 Å, none of the Mn2–Mn2 pairs at 2.98 Å, all of the Mn1–Mn2 pairs at 3.46 Å and none at 3.72 Å", "energy_meV_per_magnetic_atom": 8.1}, {"order": "spins opposed in all of the Mn1–Mn1 pairs at 2.96 Å, none of the Mn2–Mn2 pairs at 2.98 Å, half of the Mn1–Mn2 pairs at 3.46 Å and half at 3.72 Å", "energy_meV_per_magnetic_atom": 20}]}, "ground_state": {"method": "r²SCAN+U", "program": "dft", "energy_above_hull_meV_per_atom": 35}, "notes_on_the_results": {"notes": ["By their coarse meshes of k-points, the list's energies can be several meV off.", "This is the lowest state found from 12 collinear starts. The list's distances and energies, per Mn, are from rougher runs with fewer k-points, on the structure relaxed from parallel spins. With the two compared states relaxed and with the full k-points, the best other state of short period (spins opposed in none of the Mn1–Mn1 pairs at 2.96 Å, none of Mn2–Mn2 at 2.98 Å, all of Mn1–Mn2 at 3.46 Å and none at 3.72 Å) lies 5.6 meV per Mn higher. An order that turns over less often, as with two layers up and two down, or unevenly, as with one spin in four, lies closer to parallel spins, at +3.9 meV per Mn with the full k-points, but isn't counted as the best other state. The gap depends on the magnetic order: on the k-points of the final runs in r²SCAN+U, an order with opposed spins at +5.6 meV per Mn has a gap about 0.4 eV wider than the given order's. The list leaves out further states, from +10.5 up.", "The electrons with a U may settle in several states, and this is the lowest that a search found in this cell."]}}